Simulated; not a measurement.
{"formula": "C14H11BrClNO", "space_group": "P-1", "property": "relaxed structure and formation energy", "method": {"name": "r²SCAN+rVV10", "program": "dft", "known_error": "On molecular and organic crystals with hydrogen in our tests, none with a Hubbard U, it put 14 formation energies 0.1 eV per atom below their measured enthalpies, and made volumes 5% too small, on average. Its competing phases and elements may have used any of our builds. Put on one zero, their energies agreed within 0.13 meV per atom in nine of ten, but about one magnetic run in fifty ended in another state."}, "notes": ["The hull is built from a list of measured and predicted phases of these elements, in the same method. Most of those were relaxed by a learned potential and then loosely by DFT, which in a few left the potential's cell as it was.", "The formation energy leaves out zero-point energy, which matters with so much hydrogen.", "The cohesive energy is relative to free atoms, and not to free molecules.", "An organic compound can lie far above the hull and still keep, since its bonds change only over high barriers.", "The groups are judged by their atoms' distances, and leave out bonds to metals.", "A label such as C1 counts that element's sites, in the structure's order.", "The formation energy is relative to graphite, H₂ molecules, O₂ molecules, N₂ molecules, solid Br₂ and Cl₂ molecules.", "Our list of phases has no other structure of this formula, so none was compared.", "In a crystal of molecules, the gap in r²SCAN+rVV10 was typically 35 to 45% narrower than by G₀W₀ in our tests."], "structure": {"cell": {"a": 7.953, "b": 8.452, "c": 11.2, "alpha": 74.21, "beta": 71.5, "gamma": 63.47}, "sites": [["C", "2i", -0.0068, 0.3075, 0.4311], ["C", "2i", 0.0506, 0.7019, 0.7702], ["C", "2i", 0.0785, 0.1215, 0.2354], ["C", "2i", 0.0902, 0.6097, 0.6723], ["C", "2i", 0.1251, 0.1288, 0.4363], ["C", "2i", 0.1714, 0.0328, 0.3363], ["C", "2i", 0.2136, 0.043, 0.5437], ["C", "2i", 0.2448, 0.5, 0.0576], ["C", "2i", 0.3498, 0.4836, 0.2522], ["C", "2i", 0.3553, 0.398, 0.1596], ["C", "2i", 0.4266, 0.8809, 0.7432], ["C", "2i", 0.4358, 0.7951, 0.6491], ["C", "2i", 0.4514, 0.3886, 0.3466], ["C", "2i", 0.4691, 0.2149, 0.1637], ["H", "2i", 0.0413, 0.6209, 0.4917], ["H", "2i", 0.1194, 0.6362, 0.8495], ["H", "2i", 0.0971, 0.5877, 0.097], ["H", "2i", 0.1645, 0.1216, 0.6203], ["H", "2i", 0.2401, 0.4089, 1.0069], ["H", "2i", 0.2661, 0.6264, 0.2501], ["H", "2i", 0.3128, 0.5854, -0.0122], ["H", "2i", 0.3453, 0.8318, 0.4199], ["H", "2i", 0.343, 0.0232, 0.7427], ["H", "2i", 0.4455, 0.4557, 0.4187], ["H", "2i", 0.4743, 0.1455, 0.0932], ["O", "2i", 0.2976, 0.8644, 0.338], ["N", "2i", 0.3433, 0.8814, 0.5478], ["Br", "2i", 0.1344, 0.9971, 0.1013], ["Cl", "2i", 0.2462, 0.3854, 0.6846]], "relaxed_in": "r²SCAN+rVV10", "before_relaxation": {"source": "a measured one from the Crystallography Open Database", "space_group": "P-1", "cell": {"a": 8.135, "b": 8.684, "c": 11.374, "alpha": 76.04, "beta": 73.65, "gamma": 62.46}, "sites": [["C", "2i", 0.0034, 0.2974, 0.4289], ["C", "2i", 0.0478, 0.7157, 0.7649], ["C", "2i", 0.077, 0.113, 0.2422], ["C", "2i", 0.0832, 0.6224, 0.6706], ["C", "2i", 0.1298, 0.1243, 0.4356], ["C", "2i", 0.1708, 0.027, 0.3398], ["C", "2i", 0.2224, 0.0406, 0.5417], ["C", "2i", 0.2595, 0.4795, 0.0519], ["C", "2i", 0.3593, 0.4657, 0.2461], ["C", "2i", 0.3661, 0.3823, 0.1554], ["C", "2i", 0.4271, 0.8898, 0.7423], ["C", "2i", 0.437, 0.8016, 0.6518], ["C", "2i", 0.4546, 0.3771, 0.3416], ["C", "2i", 0.4733, 0.2044, 0.1623], ["H", "2i", 0.0237, 0.6392, 0.5075], ["H", "2i", 0.1084, 0.662, 0.8317], ["H", "2i", 0.1265, 0.5336, 0.0856], ["H", "2i", 0.1902, 0.105, 0.6058], ["H", "2i", 0.2831, 0.3989, 0.9979], ["H", "2i", 0.2878, 0.5862, 0.2429], ["H", "2i", 0.301, 0.5679, 0.0062], ["H", "2i", 0.3367, 0.8272, 0.4054], ["H", "2i", 0.3552, 0.0102, 0.7394], ["H", "2i", 0.446, 0.4377, 0.4019], ["H", "2i", 0.4799, 0.1451, 0.1019], ["O", "2i", 0.2924, 0.8591, 0.3427], ["N", "2i", 0.3449, 0.8835, 0.5491], ["Br", "2i", 0.1267, 0.9866, 0.1131], ["Cl", "2i", 0.238, 0.4024, 0.6818]]}}, "values": {"formation_energy_eV_per_atom": -0.079, "energy_above_hull_meV_per_atom": 256, "cohesive_energy_eV_per_atom": 5.05, "band_gap_eV": 2.27, "gap_is_direct": true, "least_direct_gap_eV": 2.27, "density_g_per_cm3": 1.71, "volume_Å3_per_atom": 10.88, "magnetic_order": "none", "covalent_groups_of_non_metals_per_formula_unit": {"C14H11BrClNO": 1}, "dimensions_of_bonding": 0, "is_polar": false, "nearest_neighbours_Å": {"H–O": 1.03, "C–H": 1.08, "C–N": 1.29, "C–O": 1.32, "C–C": 1.38, "C–Cl": 1.74, "C–Br": 1.89}, "neighbours": {"C1, C2, C9, C11, C13 and C14": "1 H at 1.08 to 1.09 Å and 2 C at 1.38 to 1.40 Å (C–C–C 119 to 122°)", "C3": "2 C at 1.38 and 1.40 Å (122° apart) and 1 Br at 1.89 Å", "C4": "2 C at 1.38 and 1.39 Å (121° apart) and 1 Cl at 1.74 Å", "C5 and C10": "3 C at 1.40 to 1.50 Å", "C6": "1 O at 1.32 Å and 2 C at 1.40 and 1.42 Å", "C7": "1 H at 1.09 Å, 1 N at 1.29 Å and 1 C at 1.44 Å (N–C–C 121°)", "C8": "3 H (2 at 1.09 and 1 at 1.10 Å) and 1 C at 1.50 Å", "C12": "1 N at 1.40 Å and 2 C at 1.40 Å", "H1, H2, H3, H4, H5, H6, H7, H9, H10 and H11": "1 C at 1.08 to 1.10 Å", "H8": "1 O at 1.03 Å, facing 1 N at 1.59 Å (O–H···N 151°)", "O": "1 H at 1.03 Å and 1 C at 1.32 Å", "N": "2 C at 1.29 and 1.40 Å (123° apart)", "Br": "1 C at 1.89 Å", "Cl": "1 C at 1.74 Å"}, "lowest_mixture_of_other_formulas": [{"formula": "C", "share_of_atoms": 0.448}, {"formula": "NH4Br", "space_group": "P-43m", "share_of_atoms": 0.207, "formation_energy_eV_per_atom": -0.6, "structure_is_from": "the Materials Project"}, {"formula": "CH4", "space_group": "I-43m", "share_of_atoms": 0.172, "formation_energy_eV_per_atom": -0.258, "structure_is_from": "the Materials Project"}, {"formula": "(H3O)Cl", "space_group": "R3m", "share_of_atoms": 0.172, "formation_energy_eV_per_atom": -0.969, "structure_is_from": "the Materials Project"}], "energy_above_that_mixture_meV_per_atom": 256}, "measured": ["The calculation began from the structure of COD 2221170 (Zhang, Acta Crystallographica E, 2009, doi:10.1107/S1600536809003912)."], "notes_on_the_results": {"notes": ["DFT reaches this structure both by itself and after a learned potential has taken the relaxation's first steps. No distortion of lower symmetry was looked for, except any that an order of spins or orbitals brings, so the crystal may be unstable against one.", "Its volume ends 7% smaller than in the measured structure from which it began. The calculation leaves out thermal and zero-point expansion.", "The strongest bonds, judged by their lengths, form separate C₁₄H₁₁ONBrCl groups, and the shortest contact between those is H–H at 2.30 Å. Between atoms other than H it is C–C at 3.20 Å.", "No moments survive from a start with parallel spins.", "The band gap is direct, at Γ. The valence bands are as high at a point near k = (−0.17, 0.25, 0.33), to within 0.01 eV. Here k is in the reciprocal axes of the conventional cell."]}, "run_times": {"relaxation_and_ground_state": ["The learned potential PET-MAD, first guess at the structure, which DFT may not use (58 atoms): 37 s on 4 vCPUs (AMD EPYC).", "r²SCAN+rVV10 single point, 2 runs (58 atoms, 18 k-points, spin-polarised): 14 s each on 16 vCPUs (AMD EPYC).", "r²SCAN+rVV10 relaxation, 4 runs (58 atoms): from 6 s (18 k-points, 2 steps) to 40 s (18 k-points, 15 steps) on 16 vCPUs (AMD EPYC), summing to 94 s.", "r²SCAN+rVV10 single point with band energies, 2 runs (58 atoms, 18 k-points): 14 s (bands at 31 k-points) and 15 s (bands at 53 k-points) on 16 vCPUs (AMD EPYC).", "Together these used 43 vCPU-minutes."]}}